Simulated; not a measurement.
{"formula": "Cr3(P2O7)2", "space_group": "P-1", "property": "infrared spectrum", "method": {"name": "r²SCAN+U (U = 1 eV on Cr), from the harmonic vibrations at Γ and the Born charges, with those charges from Berry phases, and with the electronic permittivity in HSE06", "program": "dft", "known_error": "In our tests of r²SCAN on 200 measured infrared and Raman lines of 41 crystals, half of the frequencies were within 1.6% and nine in ten within 7%, soft ones worst, but no intensity was compared with a measurement; none of those tests was on a magnet."}, "notes": ["In our tests HSE06's electronic permittivity was 5% below the measured one in MnO, and 7 to 25% below PBEsol+U's in four oxides.", "By symmetry, the optical modes are 60Ag, seen in Raman spectra alone; and 63Au, seen in infrared spectra alone.", "Only a few kinds of bond are examined in naming a mode's motion, so it may also stretch others.", "The lines are at their harmonic, transverse frequencies. Stability away from Γ wasn't calculated. Intensities are areas, averaged over directions and for a mole of the formula as it's written. A relative one has the largest as 100, and is null where symmetry forbids the line. Only the main shares of the kinetic energy are given.", "The remaining notes are on the crystal's structure and ground state.", "In our tests on oxides, the gap in r²SCAN with a U missed measured ones by 0.5 eV on average, and was about as often too wide as too narrow.", "r²SCAN+U can choose the wrong magnetic order, or give one to a crystal that really has none."], "caution": "Some of these results are doubtful; see the notes after them.", "values": {"infrared_active_lines": 63, "strongest_line_cm-1": 927, "its_intensity_km_per_mol": 1660, "total_intensity_km_per_mol": 18932, "highest_polar_longitudinal_frequency_cm-1": 1314, "lines": [{"frequency_cm-1": 92, "symmetry": "Ag", "relative_intensity": null, "raman_active": true, "kinetic_energy": "Cr 65%, O 26%"}, {"frequency_cm-1": 102, "symmetry": "Au", "relative_intensity": 1, "raman_active": false, "kinetic_energy": "O 62%, Cr 25%"}, {"frequency_cm-1": 103, "symmetry": "Ag", "relative_intensity": null, "raman_active": true, "kinetic_energy": "O 53%, Cr 29%, P 19%"}, {"frequency_cm-1": 107, "symmetry": "Au", "relative_intensity": 2, "raman_active": false, "kinetic_energy": "Cr 55%, O 32%"}, {"frequency_cm-1": 110, "symmetry": "Ag", "relative_intensity": null, "raman_active": true, "kinetic_energy": "O 55%, Cr 31%"}, {"frequency_cm-1": 118, "symmetry": "Au", "relative_intensity": 0, "raman_active": false, "kinetic_energy": "O 49%, Cr 26%, P 25%", "motion": "shifts P₂O₇ groups"}, {"frequency_cm-1": 128, "symmetry": "Au", "relative_intensity": 1, "raman_active": false, "kinetic_energy": "O 62%, Cr 31%"}, {"frequency_cm-1": 130, "symmetry": "Ag", "relative_intensity": null, "raman_active": true, "kinetic_energy": "O 85%", "motion": "bends P₂O₇ groups"}, {"frequency_cm-1": 134, "symmetry": "Ag", "relative_intensity": null, "raman_active": true, "kinetic_energy": "O 80%, P 16%", "motion": "bends P₂O₇ groups"}, {"frequency_cm-1": 147, "symmetry": "Ag", "relative_intensity": null, "raman_active": true, "kinetic_energy": "O 56%, P 26%, Cr 19%"}, {"frequency_cm-1": 156, "symmetry": "Au", "relative_intensity": 0, "raman_active": false, "kinetic_energy": "O 77%", "motion": "bends P₂O₇ groups"}, {"frequency_cm-1": 167, "symmetry": "Ag", "relative_intensity": null, "raman_active": true, "kinetic_energy": "O 66%, P 21%"}, {"frequency_cm-1": 168, "symmetry": "Au", "relative_intensity": 0, "raman_active": false, "kinetic_energy": "O 61%, P 20%, Cr 19%"}, {"frequency_cm-1": 175, "symmetry": "Ag", "relative_intensity": null, "raman_active": true, "kinetic_energy": "O 72%, Cr 15%"}, {"frequency_cm-1": 178, "symmetry": "Au", "relative_intensity": 0, "raman_active": false, "kinetic_energy": "O 61%, P 29%"}, {"frequency_cm-1": 186, "symmetry": "Ag", "relative_intensity": null, "raman_active": true, "kinetic_energy": "O 71%, P 17%"}, {"frequency_cm-1": 187, "symmetry": "Au", "relative_intensity": 0, "raman_active": false, "kinetic_energy": "O 62%, Cr 24%"}, {"frequency_cm-1": 192, "symmetry": "Au", "relative_intensity": 0, "raman_active": false, "kinetic_energy": "Cr 51%, O 46%"}, {"frequency_cm-1": 196, "symmetry": "Ag", "relative_intensity": null, "raman_active": true, "kinetic_energy": "O 53%, Cr 26%, P 21%"}, {"frequency_cm-1": 204, "symmetry": "Ag", "relative_intensity": null, "raman_active": true, "kinetic_energy": "O 64%, Cr 20%, P 16%"}, {"frequency_cm-1": 207, "symmetry": "Au", "relative_intensity": 2, "raman_active": false, "kinetic_energy": "O 64%, Cr 27%"}, {"frequency_cm-1": 218, "symmetry": "Ag", "relative_intensity": null, "raman_active": true, "kinetic_energy": "O 63%, P 19%, Cr 18%"}, {"frequency_cm-1": 220, "symmetry": "Au", "relative_intensity": 4, "raman_active": false, "kinetic_energy": "O 61%, Cr 34%"}, {"frequency_cm-1": 224, "symmetry": "Ag", "relative_intensity": null, "raman_active": true, "kinetic_energy": "O 74%, P 20%"}, {"frequency_cm-1": 227, "symmetry": "Au", "relative_intensity": 0, "raman_active": false, "kinetic_energy": "O 73%, Cr 24%"}, {"frequency_cm-1": 231, "symmetry": "Ag", "relative_intensity": null, "raman_active": true, "kinetic_energy": "O 85%"}, {"frequency_cm-1": 239, "symmetry": "Au", "relative_intensity": 2, "raman_active": false, "kinetic_energy": "O 74%, Cr 15%"}, {"frequency_cm-1": 245, "symmetry": "Ag", "relative_intensity": null, "raman_active": true, "kinetic_energy": "O 59%, Cr 27%"}, {"frequency_cm-1": 247, "symmetry": "Au", "relative_intensity": 0, "raman_active": false, "kinetic_energy": "O 73%, Cr 17%", "motion": "bends P₂O₇ groups"}, {"frequency_cm-1": 252, "symmetry": "Ag", "relative_intensity": null, "raman_active": true, "kinetic_energy": "O 79%"}, {"frequency_cm-1": 259, "symmetry": "Au", "relative_intensity": 2, "raman_active": false, "kinetic_energy": "O 75%, Cr 17%"}, {"frequency_cm-1": 266, "symmetry": "Ag", "relative_intensity": null, "raman_active": true, "kinetic_energy": "O 66%, Cr 27%"}, {"frequency_cm-1": 267, "symmetry": "Au", "relative_intensity": 1, "raman_active": false, "kinetic_energy": "O 65%, Cr 28%"}, {"frequency_cm-1": 271, "symmetry": "Au", "relative_intensity": 5, "raman_active": false, "kinetic_energy": "O 64%, Cr 29%"}, {"frequency_cm-1": 280, "symmetry": "Ag", "relative_intensity": null, "raman_active": true, "kinetic_energy": "O 63%, Cr 29%"}, {"frequency_cm-1": 284, "symmetry": "Au", "relative_intensity": 6, "raman_active": false, "kinetic_energy": "O 63%, Cr 29%"}, {"frequency_cm-1": 289, "symmetry": "Au", "relative_intensity": 10, "raman_active": false, "kinetic_energy": "Cr 61%, O 33%"}, {"frequency_cm-1": 292, "symmetry": "Ag", "relative_intensity": null, "raman_active": true, "kinetic_energy": "O 84%", "motion": "bends P₂O₇ groups"}, {"frequency_cm-1": 297, "symmetry": "Ag", "relative_intensity": null, "raman_active": true, "kinetic_energy": "O 82%"}, {"frequency_cm-1": 301, "symmetry": "Au", "relative_intensity": 4, "raman_active": false, "kinetic_energy": "O 62%, Cr 29%", "motion": "bends P₂O₇ groups"}, {"frequency_cm-1": 305, "symmetry": "Au", "relative_intensity": 6, "raman_active": false, "kinetic_energy": "O 52%, Cr 38%"}, {"frequency_cm-1": 310, "symmetry": "Ag", "relative_intensity": null, "raman_active": true, "kinetic_energy": "O 64%, Cr 24%"}, {"frequency_cm-1": 315, "symmetry": "Au", "relative_intensity": 1, "raman_active": false, "kinetic_energy": "O 47%, Cr 46%"}, {"frequency_cm-1": 318, "symmetry": "Ag", "relative_intensity": null, "raman_active": true, "kinetic_energy": "O 71%, Cr 23%"}, {"frequency_cm-1": 323, "symmetry": "Au", "relative_intensity": 5, "raman_active": false, "kinetic_energy": "O 63%, Cr 33%"}, {"frequency_cm-1": 333, "symmetry": "Ag", "relative_intensity": null, "raman_active": true, "kinetic_energy": "O 52%, Cr 40%"}, {"frequency_cm-1": 341, "symmetry": "Au", "relative_intensity": 8, "raman_active": false, "kinetic_energy": "Cr 51%, O 44%"}, {"frequency_cm-1": 353, "symmetry": "Au", "relative_intensity": 3, "raman_active": false, "kinetic_energy": "O 50%, Cr 45%"}, {"frequency_cm-1": 362, "symmetry": "Ag", "relative_intensity": null, "raman_active": true, "kinetic_energy": "O 77%, Cr 16%", "motion": "bends P₂O₇ groups"}, {"frequency_cm-1": 372, "symmetry": "Au", "relative_intensity": 3, "raman_active": false, "kinetic_energy": "O 62%, Cr 28%", "motion": "bends P₂O₇ groups"}, {"frequency_cm-1": 379, "symmetry": "Ag", "relative_intensity": null, "raman_active": true, "kinetic_energy": "O 77%", "motion": "bends P₂O₇ groups"}, {"frequency_cm-1": 380, "symmetry": "Au", "relative_intensity": 49, "raman_active": false, "kinetic_energy": "O 59%, Cr 40%"}, {"frequency_cm-1": 395, "symmetry": "Ag", "relative_intensity": null, "raman_active": true, "kinetic_energy": "O 76%, P 23%", "motion": "bends P₂O₇ groups"}, {"frequency_cm-1": 397, "symmetry": "Au", "relative_intensity": 16, "raman_active": false, "kinetic_energy": "O 70%, Cr 23%", "motion": "bends P₂O₇ groups"}, {"frequency_cm-1": 400, "symmetry": "Au", "relative_intensity": 11, "raman_active": false, "kinetic_energy": "O 71%, P 19%", "motion": "bends P₂O₇ groups"}, {"frequency_cm-1": 405, "symmetry": "Ag", "relative_intensity": null, "raman_active": true, "kinetic_energy": "O 80%", "motion": "bends P₂O₇ groups"}, {"frequency_cm-1": 408, "symmetry": "Ag", "relative_intensity": null, "raman_active": true, "kinetic_energy": "O 79%", "motion": "bends P₂O₇ groups"}, {"frequency_cm-1": 417, "symmetry": "Au", "relative_intensity": 5, "raman_active": false, "kinetic_energy": "O 52%, Cr 34%"}, {"frequency_cm-1": 421, "symmetry": "Ag", "relative_intensity": null, "raman_active": true, "kinetic_energy": "O 80%", "motion": "bends P₂O₇ groups"}, {"frequency_cm-1": 422, "symmetry": "Au", "relative_intensity": 10, "raman_active": false, "kinetic_energy": "O 76%", "motion": "bends P₂O₇ groups"}, {"frequency_cm-1": 431, "symmetry": "Au", "relative_intensity": 6, "raman_active": false, "kinetic_energy": "O 69%, P 19%", "motion": "bends P₂O₇ groups"}, {"frequency_cm-1": 435, "symmetry": "Ag", "relative_intensity": null, "raman_active": true, "kinetic_energy": "O 75%, Cr 15%", "motion": "bends P₂O₇ groups"}, {"frequency_cm-1": 436, "symmetry": "Au", "relative_intensity": 1, "raman_active": false, "kinetic_energy": "O 79%, Cr 15%", "motion": "bends P₂O₇ groups"}, {"frequency_cm-1": 440, "symmetry": "Au", "relative_intensity": 10, "raman_active": false, "kinetic_energy": "O 78%, Cr 19%", "motion": "bends P₂O₇ groups"}, {"frequency_cm-1": 450, "symmetry": "Ag", "relative_intensity": null, "raman_active": true, "kinetic_energy": "O 93%", "motion": "bends P₂O₇ groups"}, {"frequency_cm-1": 452, "symmetry": "Au", "relative_intensity": 20, "raman_active": false, "kinetic_energy": "O 69%, Cr 25%", "motion": "bends P₂O₇ groups"}, {"frequency_cm-1": 464, "symmetry": "Ag", "relative_intensity": null, "raman_active": true, "kinetic_energy": "O 81%", "motion": "bends P₂O₇ groups"}, {"frequency_cm-1": 492, "symmetry": "Ag", "relative_intensity": null, "raman_active": true, "kinetic_energy": "O 65%, P 33%", "motion": "bends P₂O₇ groups"}, {"frequency_cm-1": 499, "symmetry": "Au", "relative_intensity": 0, "raman_active": false, "kinetic_energy": "O 66%, P 25%", "motion": "bends P₂O₇ groups"}, {"frequency_cm-1": 499, "symmetry": "Ag", "relative_intensity": null, "raman_active": true, "kinetic_energy": "O 57%, P 37%", "motion": "bends P₂O₇ groups"}, {"frequency_cm-1": 504, "symmetry": "Au", "relative_intensity": 4, "raman_active": false, "kinetic_energy": "O 78%, P 18%", "motion": "bends P₂O₇ groups"}, {"frequency_cm-1": 520, "symmetry": "Au", "relative_intensity": 3, "raman_active": false, "kinetic_energy": "O 59%, P 30%", "motion": "bends P₂O₇ groups"}, {"frequency_cm-1": 523, "symmetry": "Ag", "relative_intensity": null, "raman_active": true, "kinetic_energy": "O 74%, P 23%", "motion": "bends P₂O₇ groups"}, {"frequency_cm-1": 527, "symmetry": "Ag", "relative_intensity": null, "raman_active": true, "kinetic_energy": "O 70%, P 29%", "motion": "bends P₂O₇ groups"}, {"frequency_cm-1": 534, "symmetry": "Au", "relative_intensity": 5, "raman_active": false, "kinetic_energy": "O 64%, P 29%", "motion": "bends P₂O₇ groups"}, {"frequency_cm-1": 547, "symmetry": "Ag", "relative_intensity": null, "raman_active": true, "kinetic_energy": "O 75%, P 23%", "motion": "bends P₂O₇ groups"}, {"frequency_cm-1": 560, "symmetry": "Au", "relative_intensity": 37, "raman_active": false, "kinetic_energy": "O 69%, P 26%", "motion": "bends P₂O₇ groups"}, {"frequency_cm-1": 562, "symmetry": "Au", "relative_intensity": 4, "raman_active": false, "kinetic_energy": "O 79%", "motion": "bends P₂O₇ groups"}, {"frequency_cm-1": 563, "symmetry": "Ag", "relative_intensity": null, "raman_active": true, "kinetic_energy": "O 72%, P 26%", "motion": "bends P₂O₇ groups"}, {"frequency_cm-1": 566, "symmetry": "Ag", "relative_intensity": null, "raman_active": true, "kinetic_energy": "O 66%, P 30%", "motion": "bends P₂O₇ groups"}, {"frequency_cm-1": 569, "symmetry": "Ag", "relative_intensity": null, "raman_active": true, "kinetic_energy": "O 75%, P 22%", "motion": "bends P₂O₇ groups"}, {"frequency_cm-1": 577, "symmetry": "Ag", "relative_intensity": null, "raman_active": true, "kinetic_energy": "O 74%, P 23%", "motion": "bends P₂O₇ groups"}, {"frequency_cm-1": 584, "symmetry": "Au", "relative_intensity": 9, "raman_active": false, "kinetic_energy": "O 63%, P 27%", "motion": "bends P₂O₇ groups"}, {"frequency_cm-1": 591, "symmetry": "Ag", "relative_intensity": null, "raman_active": true, "kinetic_energy": "O 69%, P 26%", "motion": "bends P₂O₇ groups"}, {"frequency_cm-1": 601, "symmetry": "Au", "relative_intensity": 7, "raman_active": false, "kinetic_energy": "O 64%, P 26%", "motion": "bends P₂O₇ groups"}, {"frequency_cm-1": 603, "symmetry": "Au", "relative_intensity": 36, "raman_active": false, "kinetic_energy": "O 65%, P 22%", "motion": "bends P₂O₇ groups"}, {"frequency_cm-1": 613, "symmetry": "Au", "relative_intensity": 13, "raman_active": false, "kinetic_energy": "O 74%, P 22%", "motion": "bends P₂O₇ groups"}, {"frequency_cm-1": 618, "symmetry": "Au", "relative_intensity": 18, "raman_active": false, "kinetic_energy": "O 71%, P 23%", "motion": "bends P₂O₇ groups"}, {"frequency_cm-1": 641, "symmetry": "Ag", "relative_intensity": null, "raman_active": true, "kinetic_energy": "O 85%", "motion": "bends P₂O₇ groups"}, {"frequency_cm-1": 653, "symmetry": "Au", "relative_intensity": 5, "raman_active": false, "kinetic_energy": "O 75%", "motion": "bends P₂O₇ groups"}, {"frequency_cm-1": 654, "symmetry": "Ag", "relative_intensity": null, "raman_active": true, "kinetic_energy": "O 78%, P 16%", "motion": "bends P₂O₇ groups"}, {"frequency_cm-1": 720, "symmetry": "Au", "relative_intensity": 6, "raman_active": false, "kinetic_energy": "P 59%, O 40%", "motion": "stretches P–O symmetrically"}, {"frequency_cm-1": 740, "symmetry": "Au", "relative_intensity": 2, "raman_active": false, "kinetic_energy": "P 59%, O 39%", "motion": "stretches P–O symmetrically"}, {"frequency_cm-1": 744, "symmetry": "Ag", "relative_intensity": null, "raman_active": true, "kinetic_energy": "P 52%, O 48%", "motion": "stretches P–O symmetrically"}, {"frequency_cm-1": 748, "symmetry": "Ag", "relative_intensity": null, "raman_active": true, "kinetic_energy": "P 55%, O 45%", "motion": "stretches P–O symmetrically"}, {"frequency_cm-1": 891, "symmetry": "Ag", "relative_intensity": null, "raman_active": true, "kinetic_energy": "O 77%, P 23%", "motion": "stretches P–O"}, {"frequency_cm-1": 915, "symmetry": "Au", "relative_intensity": 55, "raman_active": false, "kinetic_energy": "O 80%, P 20%", "motion": "stretches P–O"}, {"frequency_cm-1": 925, "symmetry": "Ag", "relative_intensity": null, "raman_active": true, "kinetic_energy": "O 79%, P 21%", "motion": "stretches P–O"}, {"frequency_cm-1": 927, "symmetry": "Au", "relative_intensity": 100, "raman_active": false, "kinetic_energy": "O 71%, P 29%", "motion": "stretches P–O"}, {"frequency_cm-1": 939, "symmetry": "Au", "relative_intensity": 28, "raman_active": false, "kinetic_energy": "O 74%, P 25%", "motion": "stretches P–O"}, {"frequency_cm-1": 971, "symmetry": "Au", "relative_intensity": 92, "raman_active": false, "kinetic_energy": "O 72%, P 28%", "motion": "stretches P–O"}, {"frequency_cm-1": 983, "symmetry": "Ag", "relative_intensity": null, "raman_active": true, "kinetic_energy": "O 68%, P 31%", "motion": "stretches P–O antisymmetrically"}, {"frequency_cm-1": 1017, "symmetry": "Ag", "relative_intensity": null, "raman_active": true, "kinetic_energy": "O 79%, P 21%", "motion": "stretches P–O antisymmetrically"}, {"frequency_cm-1": 1029, "symmetry": "Au", "relative_intensity": 81, "raman_active": false, "kinetic_energy": "O 72%, P 28%", "motion": "stretches P–O antisymmetrically"}, {"frequency_cm-1": 1030, "symmetry": "Ag", "relative_intensity": null, "raman_active": true, "kinetic_energy": "O 69%, P 30%", "motion": "stretches P–O"}, {"frequency_cm-1": 1035, "symmetry": "Ag", "relative_intensity": null, "raman_active": true, "kinetic_energy": "O 80%, P 20%", "motion": "stretches P–O antisymmetrically"}, {"frequency_cm-1": 1053, "symmetry": "Au", "relative_intensity": 67, "raman_active": false, "kinetic_energy": "O 77%, P 23%", "motion": "stretches P–O"}, {"frequency_cm-1": 1060, "symmetry": "Ag", "relative_intensity": null, "raman_active": true, "kinetic_energy": "O 67%, P 33%", "motion": "stretches P–O"}, {"frequency_cm-1": 1064, "symmetry": "Au", "relative_intensity": 3, "raman_active": false, "kinetic_energy": "O 83%, P 16%", "motion": "stretches P–O"}, {"frequency_cm-1": 1070, "symmetry": "Ag", "relative_intensity": null, "raman_active": true, "kinetic_energy": "O 74%, P 26%", "motion": "stretches P–O"}, {"frequency_cm-1": 1075, "symmetry": "Au", "relative_intensity": 27, "raman_active": false, "kinetic_energy": "O 65%, P 35%", "motion": "stretches P–O antisymmetrically"}, {"frequency_cm-1": 1097, "symmetry": "Au", "relative_intensity": 54, "raman_active": false, "kinetic_energy": "O 79%, P 21%", "motion": "stretches P–O"}, {"frequency_cm-1": 1112, "symmetry": "Ag", "relative_intensity": null, "raman_active": true, "kinetic_energy": "O 80%, P 20%", "motion": "stretches P–O"}, {"frequency_cm-1": 1114, "symmetry": "Au", "relative_intensity": 37, "raman_active": false, "kinetic_energy": "O 77%, P 22%", "motion": "stretches P–O"}, {"frequency_cm-1": 1132, "symmetry": "Ag", "relative_intensity": null, "raman_active": true, "kinetic_energy": "O 80%, P 20%", "motion": "stretches P–O"}, {"frequency_cm-1": 1164, "symmetry": "Ag", "relative_intensity": null, "raman_active": true, "kinetic_energy": "O 67%, P 33%", "motion": "stretches P–O antisymmetrically"}, {"frequency_cm-1": 1169, "symmetry": "Au", "relative_intensity": 76, "raman_active": false, "kinetic_energy": "O 67%, P 33%", "motion": "stretches P–O antisymmetrically"}, {"frequency_cm-1": 1208, "symmetry": "Au", "relative_intensity": 47, "raman_active": false, "kinetic_energy": "O 62%, P 37%", "motion": "stretches P–O antisymmetrically"}, {"frequency_cm-1": 1208, "symmetry": "Ag", "relative_intensity": null, "raman_active": true, "kinetic_energy": "O 62%, P 38%", "motion": "stretches P–O antisymmetrically"}, {"frequency_cm-1": 1231, "symmetry": "Au", "relative_intensity": 81, "raman_active": false, "kinetic_energy": "O 62%, P 38%", "motion": "stretches P–O antisymmetrically"}, {"frequency_cm-1": 1234, "symmetry": "Ag", "relative_intensity": null, "raman_active": true, "kinetic_energy": "O 62%, P 38%", "motion": "stretches P–O antisymmetrically"}, {"frequency_cm-1": 1269, "symmetry": "Au", "relative_intensity": 45, "raman_active": false, "kinetic_energy": "O 62%, P 38%", "motion": "stretches P–O antisymmetrically"}, {"frequency_cm-1": 1298, "symmetry": "Ag", "relative_intensity": null, "raman_active": true, "kinetic_energy": "O 61%, P 38%", "motion": "stretches P–O antisymmetrically"}]}, "structure": {"cell": {"a": 4.726, "b": 7.894, "c": 12.695, "alpha": 89.66, "beta": 89.63, "gamma": 87.74}, "sites": [["Cr", "1a", 0, 0, 0], ["Cr", "1h", 0.5, 0.5, 0.5], ["Cr", "2i", 0.2126, 0.9897, 0.7633], ["Cr", "2i", 0.2663, 0.4911, 0.7306], ["P", "2i", 0.001, 0.7535, 0.5615], ["P", "2i", 0.2601, 0.2625, 0.1563], ["P", "2i", 0.2677, 0.7947, 0.3489], ["P", "2i", 0.474, 0.2506, 0.9373], ["O", "2i", 0.018, 0.7986, 0.2738], ["O", "2i", 0.0234, 0.876, 0.6501], ["O", "2i", 0.0899, 0.4001, 0.2086], ["O", "2i", 0.0942, 0.0965, 0.1399], ["O", "2i", 0.1503, 0.8412, 0.464], ["O", "2i", 0.1795, 0.5877, 0.5838], ["O", "2i", 0.2257, 0.7962, 0.0329], ["O", "2i", 0.2962, 0.2915, 0.4656], ["O", "2i", 0.3118, 0.0872, 0.9083], ["O", "2i", 0.3135, 0.3249, 0.0384], ["O", "2i", 0.395, 0.6112, 0.3624], ["O", "2i", 0.4415, 0.3824, 0.8543], ["O", "2i", 0.4558, 0.7801, 0.7925], ["O", "2i", 0.4882, 0.9192, 0.3224]], "relaxed_in": "r²SCAN+U (U = 1 eV on Cr)", "starting_structure": "a calculated one from the Materials Project"}, "ground_state": {"method": "r²SCAN+U", "program": "dft", "energy_above_hull_meV_per_atom": 6, "magnetic_order": "ferrimagnetic", "kind_of_order_is_decided_in_this_method": false}, "notes_on_the_results": {"notes": ["The second strongest line, at 971 cm⁻¹, is 92% as strong as the strongest, so a small error could make them change places.", "The Born charges, as means over directions and each element's atoms, are 3.07 for Cr, 4.08 for P and −1.82 for O. A line's dipole needn't follow from the mean Born charges, since their principal values run from 1.84 to 3.78 for Cr, from 3.18 to 4.85 for P and from −3.63 to −0.88 for O.", "The remaining notes are on the crystal's structure and ground state.", "The magnetic order is undecided, since the lowest states are too close to rank with confidence.", "The gap depends on the order: in r²SCAN+U and on the same k-points, another state, with opposed spins and no net moment, has a gap that is 0.09 eV wider."]}, "run_times": {"this_property": ["r²SCAN+U finite-difference Γ-point phonons with their ground state (42 atoms, 36 k-points, spin-polarised): 55 min on 16 vCPUs (AMD EPYC).", "r²SCAN+U single point with Berry-phase polarisation, 127 runs (42 atoms, 72 k-points, spin-polarised): 56 s to 2.1 min each on 16 vCPUs (AMD EPYC), summing to 3.0 h.", "HSE06 single point (42 atoms, 12 k-points, spin-polarised): 8.6 min on 16 vCPUs (AMD EPYC).", "HSE06 DFPT permittivity and Born charges with their ground state (42 atoms, 12 k-points, further k-points of its own for the field's response, spin-polarised): 11 min on 32 vCPUs (AMD EPYC).", "Together these used 71 vCPU-hours."]}}